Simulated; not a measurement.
{"formula": "Pd3AuSn2", "space_group": "P-3m1", "property": "optical response and colour of a metal", "method": {"name": "r²SCAN", "program": "dft", "known_error": "In our tests on 21 metals, its reflectance near 633 nm missed the measured one by 4 percentage points in the median, but by 19 to 28 in copper, TiN and AuAl₂, and in an earlier test by 38 in VN."}, "notes": ["The spectrum is that of independent particles, without local fields or spin–orbit coupling. The free electrons' damping isn't calculated, but taken as 0.1 eV. The transitions between bands are smeared by 0.1 eV, and their lifetimes, which would smooth peaks and dips, are left out.", "A reflectance is a flat surface's at normal incidence, and the colour is that of its mirror reflection in daylight. They and ε are means over polarisations. The film is free-standing and has that mean ε, and the sunlight is AM1.5G. The sphere is far smaller than the wavelength, and a value for a range is a mean over photon energy.", "The lowest plasmon is taken as the first energy at which ε₁ rises through zero with an ε₂ under 2, or under 5 if that zero is sharp."], "values": {"unscreened_plasma_energy_of_free_electrons_eV": 6.24, "least_unscreened_plasma_energy_over_polarisations_eV": 5.24, "polarisation_of_plasmon_and_onset": "across c", "lowest_plasmon_eV": null, "interband_onset_eV": null, "reflectance_percent": {"450 nm": 46, "550 nm": 55, "633 nm": 60, "650 nm": 63}, "permittivity_at_633_nm": {"ε1": -7.1, "ε2": 12}, "interband_ε2": {"0.5 eV": 46, "0.75 eV": 32, "1 eV": 32, "1.25 eV": 19, "1.5 eV": 16, "2 eV": 11, "3 eV": 8.4, "5 eV": 8.7}, "plasmonic_quality_−ε1/ε2_at_633_nm": 0.61, "colour_CIELAB": {"L*": 79, "a*": -1, "b*": 8, "C*": 8}, "sunlight_absorbed_by_an_opaque_piece_percent": 35, "daylight_through_a_10_nm_film_percent": 34, "width_of_hyperbolic_range_eV": 0.0, "absorption_of_a_small_sphere_in_water_um2_per_um3": {"400 to 700 nm": 25, "700 to 1350 nm": 4.9}, "mean_interband_ε2_from_800_to_2500_nm": 28}, "structure": {"cell": {"a": 4.575, "c": 5.736}, "sites": [["Pd", "1a", 0, 0, 0], ["Pd", "2d", "1/3", "2/3", 0.2827], ["Au", "1b", 0, 0, 0.5], ["Sn", "2d", "1/3", "2/3", 0.7873]], "relaxed_in": "r²SCAN", "starting_structure": "a calculated one from the Materials Project"}, "ground_state": {"method": "r²SCAN", "program": "dft", "energy_above_hull_meV_per_atom": 46, "magnetic_order": "none"}, "notes_on_the_results": {"notes": ["The free electrons' plasma energy is 6.24 eV (6.7 across c and 5.2 along c). The plasmon is given for light polarised across c, where the crystal conducts best. That polarisation's ε₁ first rises through zero at 3.35 eV, but with an ε₂ of 7.1 that is too damped to count as a plasmon. That polarisation has no plasmon up to 24 eV.", "Up to 8 eV, the mean ε₂ of the transitions between bands has a local peak of 8.8 at 4.8 eV. For light polarised across c, the ε₂ of the transitions between bands is already over 1 at 0.3 eV, the lowest energy that is looked at, so no onset is given.", "Between 0.5 and 5 eV, a small sphere of it in water absorbs with its most prominent peak at 3.23 eV, where its cross-section for each volume is 40 μm² per μm³ and ε is −0.81 + 7.3i for the polarisation that absorbs most. By 5 eV that cross-section has risen further, to 52. The sphere's plasmon needs ε₁ near −3.5 and a small ε₂.", "From 4.86 eV to 5.76 eV, ε₁ is negative for one polarisation and positive for another, and that is the widest of several such stretches. But to count as hyperbolic it has to be larger in size than ε₂ in both, and no such range is 0.05 eV wide. Within that stretch it comes nearest at 4.98 eV, where ε is 0.61 + 8.7i across c and −0.57 + 8.8i along c."]}, "run_times": {"this_property": ["r²SCAN single point with independent-particle optics (6 atoms, 800 k-points, 99 bands, k·p interpolation between the k-points): 72 s on 4 vCPUs (AMD EPYC)."]}}